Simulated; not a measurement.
{"formula": "Cs3NiF7", "space_group": "P4/mbm", "property": "surface energy and band edges", "of": {"face": "(2 1 0)", "terminations": ["2 F, with CsNiF at 0.40 Å beneath it as cut", "2 F, with Cs at 0.48 Å beneath it as cut"]}, "method": {"name": "r²SCAN+U (U = 2.4 eV on Ni) on a slab", "program": "dft"}, "notes": ["The cut breaks 26.1 Cs–F (2.99 to 3.60 Å) and 0.9 Ni–F (1.78 Å) bonds per nm², for the two new faces together.", "The slab's two sides differ, so its energy and stress are their means, and any pair of numbers is in the order of the terminations.", "With a U, the d or f electrons at a face may have several states, and no other was sought.", "The slab is bare and stoichiometric. A learned potential (PET-OMat) chose its cut.", "The remaining notes are on the crystal's structure and ground state.", "In a compound of low-spin Fe, Co or Ni without moments, the gap in r²SCAN+U can be too wide as well as too narrow."], "caution": "Some of these results are doubtful; see the notes after them.", "structure": {"cell": {"a": 8.281, "c": 6.197}, "sites": [["Cs", "2a", 0, 0, 0], ["Cs", "4h", 0.1915, 0.6915, 0.5], ["Ni", "2d", 0, 0.5, 0], ["F", "2b", 0, 0, 0.5], ["F", "4g", 0.1519, 0.6519, 0], ["F", "8k", 0.3927, 0.8927, 0.2039]], "relaxed_in": "r²SCAN+U (U = 2.4 eV on Ni)", "starting_structure": "a measured one from the Crystallography Open Database", "slab": {"atoms": 110, "thickness_A": 18.5, "surface_cell": {"a": 6.2, "b": 18.52, "gamma": 90.0}}}, "values": {"mean_surface_energy_J_per_m2": null, "ionisation_energy_eV": null, "electron_affinity_eV": null}, "ground_state": {"method": "r²SCAN+U", "program": "dft", "energy_above_hull_meV_per_atom": 0, "magnetic_order": "none"}, "notes_on_the_results": {"notes": ["As cut, the slab has an electric field inside, from a polar cut or from charge that passes between its sides, and it wasn't relaxed. Another termination of this face needn't have one. Such a field tilts a slab's levels, and makes its energy depend on its thickness. So its figures are unreliable, and none is given as a value."], "on_the_method": {"known_error": "None applies, since it gives no value."}}, "run_times": {"this_property": ["The learned potential PET-OMat, first guess at the structure, which DFT may not use (22 atoms): 11 s on 4 vCPUs (AMD EPYC).", "The learned potential PET-OMat, screening and relaxations of candidate slabs, 3 runs (at most 128 atoms): from 2.0 min (1 face) to 9.3 min (13 faces) on 16 vCPUs (AMD EPYC), summing to 14 min.", "r²SCAN+U relaxation in a fixed cell, 6 runs (cell with vacuum): from 35 s (44 atoms, 6 k-points, 7 steps) to 6.9 min (110 atoms, 8 k-points, 5 steps) on 16 vCPUs (Intel Xeon), summing to 12 min.", "r²SCAN+U single point, 11 runs: from 23 s (44 atoms, 12 k-points, cell with vacuum) to 7.0 min (110 atoms, 27 k-points, cell with vacuum) on 16 vCPUs (Intel Xeon), summing to 26 min.", "r²SCAN+U single point, 6 runs: from 19 s (22 atoms, 36 k-points) to 70 s (44 atoms, 4 k-points, cell with vacuum) on 4 vCPUs (Intel Xeon), summing to 3.9 min.", "r²SCAN+U single point with band energies, 3 runs (cell with vacuum): from 1.9 min (66 atoms, 8 k-points, bands at 14 k-points) to 5.4 min (110 atoms, 10 k-points, bands at 10 k-points) on 16 vCPUs (Intel Xeon), summing to 9.9 min.", "r²SCAN+U single point with band energies, 2 runs (22 atoms, bands at 1 k-point): 15 s (16 k-points) and 22 s (54 k-points) on 4 vCPUs (Intel Xeon).", "HSE06 single point with band energies (22 atoms, 54 k-points, bands at 1 k-point): 52 s on 16 vCPUs (Intel Xeon).", "HSE06 single point, 3 runs (cell with vacuum): from 55 s (44 atoms, 4 k-points) to 4.7 min (66 atoms, 3 k-points) on 16 vCPUs (Intel Xeon), summing to 7.7 min.", "Together these used 19 vCPU-hours.", "These runs were for 4 cuts of its faces together."]}}